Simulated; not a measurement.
{"formula": "BaSrSiS4", "space_group": "P2_1/m", "property": "Raman spectrum", "method": {"name": "harmonic modes at Γ, from force constants by displacements in r²SCAN+rVV10, and Born charges and Raman tensors by perturbation theory in r²SCAN, with Placzek's formula for a powder's areas at 532 nm and 300 K, off resonance", "program": "The DFT code, with our own scripts for the modes, their symmetries and their areas", "known_error": "In our tests on 40 insulators, half of 110 measured Raman lines were met within 1.4%, and nine in ten within 7%; the line of largest area was the one that is measured strongest in 8 of 10 crystals (whose spectra we took from memory), and no efficiency was set against a measured one."}, "notes": ["Strongest means of largest area. Widths aren't calculated, and a narrow line may stand taller.", "Only a few kinds of bond are examined in naming a mode's motion, so it may also stretch others.", "The remaining notes are on the crystal's structure and ground state.", "The gap in r²SCAN+rVV10 is typically 20 to 30% too narrow, by our tests."], "caution": "Some of these results are doubtful; see the notes after them.", "structure": {"cell": {"a": 6.552, "b": 6.684, "c": 8.597, "beta": 108.87}, "sites": [["Ba", "2e", 0.2116, 0.25, 0.4226], ["Sr", "2e", 0.283, 0.25, 0.9544], ["Si", "2e", 0.7088, 0.25, 0.7994], ["S", "2e", 0.8799, 0.25, 0.0546], ["S", "2e", 0.908, 0.25, 0.6467], ["S", "4f", 0.5006, 0.4998, 0.2562]], "relaxed_in": "r²SCAN+rVV10", "starting_structure": "a calculated one from the Alexandria database"}, "values": {"lines_allowed_by_symmetry": 21, "strongest_line_cm-1": 408, "strongest_line_percent_of_area": 35, "strongest_line_efficiency_1e-9_per_cm_per_sr": 320, "total_efficiency_1e-9_per_cm_per_sr": 910, "lines": [{"frequency_cm-1": 57, "symmetry": "Bg", "area_percent_of_strongest": 16, "kinetic_energy_and_motion": "Sr 48%, Ba 33%, S 18%"}, {"frequency_cm-1": 60, "symmetry": "Ag", "area_percent_of_strongest": 13, "kinetic_energy_and_motion": "Ba 75%"}, {"frequency_cm-1": 84, "symmetry": "Bg", "area_percent_of_strongest": 4, "kinetic_energy_and_motion": "Ba 60%, Sr 29%"}, {"frequency_cm-1": 85, "symmetry": "Ag", "area_percent_of_strongest": 7, "kinetic_energy_and_motion": "Ba 74%"}, {"frequency_cm-1": 95, "symmetry": "Ag", "area_percent_of_strongest": 6, "kinetic_energy_and_motion": "Sr 56%, S 20%, Ba 16%"}, {"frequency_cm-1": 106, "symmetry": "Ag", "area_percent_of_strongest": 5, "kinetic_energy_and_motion": "Sr 53%, S 26%, Ba 20%"}, {"frequency_cm-1": 108, "symmetry": "Bg", "area_percent_of_strongest": 2, "kinetic_energy_and_motion": "S 77%, Si 18%; shifts SiS₄ groups"}, {"frequency_cm-1": 124, "symmetry": "Bg", "area_percent_of_strongest": 4, "kinetic_energy_and_motion": "S 83%, Sr 16%; turns SiS₄ groups"}, {"frequency_cm-1": 146, "symmetry": "Ag", "area_percent_of_strongest": 7, "kinetic_energy_and_motion": "S 62%, Si 18%; shifts SiS₄ groups"}, {"frequency_cm-1": 156, "symmetry": "Bg", "area_percent_of_strongest": 4, "kinetic_energy_and_motion": "S 94%; turns SiS₄ groups"}, {"frequency_cm-1": 158, "symmetry": "Ag", "area_percent_of_strongest": 6, "kinetic_energy_and_motion": "S 58%, Sr 29%; shifts SiS₄ groups"}, {"frequency_cm-1": 164, "symmetry": "Ag", "area_percent_of_strongest": "<1", "kinetic_energy_and_motion": "S 76%, Sr 20%"}, {"frequency_cm-1": 208, "symmetry": "Bg", "area_percent_of_strongest": 21, "kinetic_energy_and_motion": "S 96%; bends SiS₄ groups"}, {"frequency_cm-1": 215, "symmetry": "Ag", "area_percent_of_strongest": 19, "kinetic_energy_and_motion": "S 89%; bends SiS₄ groups"}, {"frequency_cm-1": 231, "symmetry": "Bg", "area_percent_of_strongest": 2, "kinetic_energy_and_motion": "S 87%; bends SiS₄ groups"}, {"frequency_cm-1": 275, "symmetry": "Ag", "area_percent_of_strongest": 27, "kinetic_energy_and_motion": "S 89%; bends SiS₄ groups"}, {"frequency_cm-1": 283, "symmetry": "Ag", "area_percent_of_strongest": 30, "kinetic_energy_and_motion": "S 88%; bends SiS₄ groups"}, {"frequency_cm-1": 408, "symmetry": "Ag", "area_percent_of_strongest": 100, "kinetic_energy_and_motion": "S 99%; stretches Si–S symmetrically"}, {"frequency_cm-1": 523, "symmetry": "Ag", "area_percent_of_strongest": 10, "kinetic_energy_and_motion": "Si 65%, S 35%; stretches Si–S antisymmetrically"}, {"frequency_cm-1": 525, "symmetry": "Bg", "area_percent_of_strongest": "<1", "kinetic_energy_and_motion": "Si 63%, S 37%; stretches Si–S antisymmetrically"}, {"frequency_cm-1": 536, "symmetry": "Ag", "area_percent_of_strongest": 5, "kinetic_energy_and_motion": "Si 65%, S 35%; stretches Si–S antisymmetrically"}], "optical_modes_by_where_symmetry_allows_them": {"Raman": "13Ag + 8Bg", "infrared": "7Au + 11Bu"}, "mean_electronic_permittivity": 4.46}, "ground_state": {"method": "r²SCAN+rVV10", "program": "dft", "energy_above_hull_meV_per_atom": 0, "magnetic_order": "none"}, "notes_on_the_results": {"notes": ["In the vibration at 408 cm⁻¹, with the largest move of an atom taken as 0.1 Å, the first-order changes of length include +0.07 to +0.11 Å for Si–S (2.12 to 2.13 Å long), −0.02 to +0.02 Å for Sr–S (2.97 to 3.50 Å long, and changing most at 3.12) and −0.10 to +0.01 Å for Ba–S (3.19 to 3.44 Å long, and changing most at 3.21).", "For the three strongest lines, the sites with at least 15% of the kinetic energy are: S3 (41%), S1 (29%) and S2 (29%) in the Ag line at 408 cm⁻¹; S3 (68%) in the Ag line at 283 cm⁻¹; S3 (52%) and S2 (25%) in the Ag line at 275 cm⁻¹. An element's sites are numbered in the structure's order.", "The polar mode at 25 cm⁻¹ is so soft that a small error in the forces would move it far.", "A separate calculation of its harmonic spectrum, by frozen waves, found no imaginary mode at its own wavevectors."]}, "run_times": {"this_property": ["r²SCAN+rVV10 finite-difference Γ-point phonons with their ground state (14 atoms, 24 k-points): 66 s on 16 vCPUs (AMD EPYC).", "r²SCAN DFPT permittivity and Born charges with their ground state (14 atoms, 24 k-points, 72-point k-mesh for the density and further k-points of its own for the field's response): 44 s on 16 vCPUs (AMD EPYC).", "r²SCAN DFPT Raman tensors and χ⁽²⁾ with their ground state (14 atoms, 18 k-points, 100-point k-mesh for the density and further k-points of its own for the field's response): 3.5 min on 16 vCPUs (Intel Xeon).", "Together these used 85 vCPU-minutes."]}}